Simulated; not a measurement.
{"formula": "TbSb2O4Cl", "space_group": "P4/mmm", "property": "refractive index and optical absorption", "method": {"name": "r²SCAN by independent particles, moved to HSE06's gap, without excitons, local fields, phonons or spin–orbit coupling", "program": "our DFT code", "known_error": "We have no test with 4f electrons held in the core, and in our tests on 54 other crystals with direct gaps over 1.2 eV, it missed the refractive index measured below the gap by 3% on average."}, "notes": ["If p, d or f levels of Sb form a band edge, spin–orbit coupling mixes them, which can shrink the spread between polarisations. The 4f electrons of Tb are held in the core, so every transition from or to them is missing, and the real crystal can absorb light below these onsets.", "The onsets share the error of HSE06's gap. In our tests on six semiconductors with 4f electrons in the core, HSE06's gap was narrower than the measured one, mostly an edge of absorption, by 0.35 eV on average and by up to 0.6.", "The remaining notes are on the crystal's structure and ground state.", "Tb is calculated as trivalent, with its 4f electrons held in the core, so their moment and levels are left out. Its PAW file is pslibrary's, regenerated with an added f projector that was set by agreement with VASP.", "Tb's filled 4f level can really lie above the anions' bands, and narrow the gap greatly.", "The gap in r²SCAN is typically 20 to 30% too narrow, by our tests.", "The ground state's values with spin–orbit coupling are our DFT code's without it, plus the changes that VASP finds in r²SCAN, since our DFT code can't add it with our PAW files that hold 4f electrons in the core."], "structure": {"cell": {"a": 3.78, "c": 8.803}, "sites": [["Tb", "1a", 0, 0, 0], ["Sb", "2h", 0.5, 0.5, 0.2786], ["O", "4i", 0, 0.5, 0.1605], ["Cl", "1b", 0, 0, 0.5]], "relaxed_in": "r²SCAN", "starting_structure": "a calculated one from the Open Quantum Materials Database"}, "values": {"refractive_index_at_long_wavelengths": 2.31, "electronic_permittivity": 5.34, "refractive_index_at_589_nm": 2.44, "refractive_index_at_589_nm_by_polarisation": {"across c": 2.46, "along c": 2.39}, "birefringence_at_long_wavelengths": 0.105, "birefringence_at_589_nm": 0.063, "abbe_number": null, "onset_of_direct_absorption_at_1_per_μm_eV": 2.49, "onset_above_band_gap_eV": 0.81, "onset_of_direct_absorption_at_10_per_μm_eV": 3.95, "direct_absorption_at_589_nm_per_μm": 0, "efficiency_of_an_ideal_solar_cell_0.5_μm_thick_by_direct_absorption_percent": 7.3}, "ground_state": {"method": "r²SCAN", "program": "our DFT code", "energy_above_hull_meV_per_atom": 0, "magnetic_order_without_4f_moments": "none"}, "notes_on_the_results": {"notes": ["Every transition is moved up by 0.55 eV, which makes the least direct gap 2.46 eV, as in HSE06. The band gap in HSE06 is 1.69 eV, and without phonons nothing is absorbed between the two.", "The transition across r²SCAN's least direct gap, at Γ, is allowed: its Kane energy 2|p|²/m is 1.45 eV, as a mean over polarisations (0.00 across c and 4.3 along c).", "Some polarisation reaches 1 per μm at 2.46 eV, and at 3.57 eV all of them do, a spread of 1.11 eV. By axis, it is first reached at 3.57 eV across c and 2.46 eV along c.", "Up to 9 eV, the mean ε₂, smoothed by 0.1 eV, has peaks of 5.0 at 4.5 eV and 9.7 at 6.5 eV.", "The mean index rises by 0.1401 from 656 to 486 nm, for an Abbe number of 10.2, which doesn't count, since the crystal absorbs at or near those wavelengths.", "Sunlight (AM1.5G) offers 22.8 mA/cm² above the band gap of 1.69 eV, of which a film 500 nm thick on a mirror, with no reflection at its front, absorbs 5.9 by direct transitions. With only the radiative loss of a perfect absorber with that gap, a film's efficiency would be 7.3%. With so indirect a gap a real film also absorbs with a phonon's help, as silicon does, and could be far more efficient."]}, "run_times": {"this_property": ["Our DFT code, HSE06 single point with band energies (8 atoms, 147 k-points, bands at 3 k-points): 49 s on 16 vCPUs (Intel Xeon).", "Our DFT code, r²SCAN single point with independent-particle optics (8 atoms, 128 k-points, 68 bands, k·p interpolation between the k-points): 43 s on 4 vCPUs (Intel Xeon).", "Our DFT code, r²SCAN single point with independent-particle optics (8 atoms, 128 k-points, 1 k-point for the optics, 18 empty bands): 10 s on 4 vCPUs (Intel Xeon).", "Together these used 17 vCPU-minutes."]}}